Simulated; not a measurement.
{"formula": "C10H28Cl4P4Si", "space_group": "P-1", "property": "effective masses", "method": {"name": "r²SCAN+rVV10 without spin–orbit coupling or phonons, as the bare bands' conductivity masses, averaged over each edge's carriers at 300 K", "program": "The DFT code and BoltzTraP2 26.3.1"}, "notes": ["A carrier's mass is the harmonic mean over directions.", "The distance to the next band is the least at one k-point, among the states within 0.1 eV of the edge.", "A density-of-states mass gives the effective density of states at 300 K, and can lie under the conductivity mass where a band isn't parabolic.", "Values are capped at 50 mₑ. A heavier mass is only rough, and the interpolation's noise can make it far too light.", "Coordinates of k are in the reciprocal axes of the conventional cell.", "The remaining notes are on the crystal's structure and ground state.", "In a crystal of molecules, the gap in r²SCAN+rVV10 was typically 35 to 45% narrower than by G₀W₀ in our tests."], "caution": "Some of these results are doubtful; see the notes after them.", "values": {"electron_mass_mₑ": 1.6, "electron_masses_by_direction_mₑ": {"at 3° from [111]": 0.99, "at 12° from [1−11]": 1.4, "at 17° from [10−1]": 6.8}, "electron_density_of_states_mass_mₑ": 2.6, "effective_density_of_conduction_states_at_300_K_per_cm3": 1.1e+20, "conduction_bottom_at": "near k = (0.17, −0.45, 0.25)", "distance_to_the_next_conduction_band_eV": 1.11, "hole_mass_mₑ": 17, "hole_masses_by_direction_mₑ": {"at 3° from the normal to the ac plane": 7.0, "at 15° from the normal to the ab plane": 38, "at 15° from a": "over 50"}, "hole_density_of_states_mass_mₑ": 12, "effective_density_of_valence_states_at_300_K_per_cm3": 1e+21, "valence_top_at": "Γ", "distance_to_the_next_valence_band_eV": 0.06}, "structure": {"cell": {"a": 6.585, "b": 8.539, "c": 8.982, "alpha": 89.91, "beta": 89.89, "gamma": 92.82}, "sites": [["Si", "1a", 0, 0, 0], ["C", "2i", -0.0193, 0.3613, 0.1754], ["C", "2i", 0.1863, 0.3405, 0.5517], ["C", "2i", 0.2753, 0.1573, 0.3009], ["C", "2i", 0.3536, 0.315, 0.0209], ["C", "2i", 0.4289, 0.7799, 0.4784], ["P", "2i", 0.1568, 0.2126, 0.1282], ["P", "2i", 0.3872, 0.3253, 0.411], ["H", "2i", 0.0462, 0.3771, 0.5006], ["H", "2i", 0.099, 0.6047, 0.9248], ["H", "2i", 0.0659, 0.463, 0.2215], ["H", "2i", 0.1308, 0.685, 0.7442], ["H", "2i", 0.1553, 0.2295, 0.6101], ["H", "2i", 0.1658, 0.0848, 0.366], ["H", "2i", 0.2367, 0.4295, 0.6326], ["H", "2i", 0.293, 0.3453, 0.9123], ["H", "2i", 0.3113, 0.825, 0.5503], ["H", "2i", 0.3572, 0.6979, 0.3991], ["H", "2i", 0.3977, 0.0826, 0.2682], ["H", "2i", 0.4032, 0.4207, 0.0816], ["H", "2i", 0.4813, 0.2401, 0.0047], ["H", "2i", 0.4973, 0.1231, 0.5837], ["Cl", "2i", 0.1489, 0.8247, 0.1426], ["Cl", "2i", 0.2549, 0.9942, 0.8356]], "relaxed_in": "r²SCAN+rVV10", "starting_structure": "a calculated one from the Materials Project"}, "ground_state": {"method": "r²SCAN+rVV10", "program": "dft", "energy_above_hull_meV_per_atom": 34, "magnetic_order": "none"}, "notes_on_the_results": {"notes": ["Holes, whose edge lies at Γ: 7.01 mₑ at 3° from the normal to the ac plane, 37.6 at 15° from the normal to the ab plane and 87 at 15° from a, with a harmonic mean of 16.6. Their density-of-states mass, with all bands and valleys, is 11.8 mₑ. At the edge's own wavevector, the next band lies 0.31 eV lower. Among the states within 0.1 eV of the edge, that vertical distance falls to about 0.06 eV."], "on_the_method": {"known_error": "We have no test on crystals of molecules or on bands as narrow as its holes', whose masses depend strongly on the functional, and whose real carriers often hop as small polarons."}}, "run_times": {"this_property": ["r²SCAN+rVV10 single point with band energies, 6 runs (47 atoms, 24 k-points): from 6 s (bands at 1 k-point) to 59 s (bands at 320 k-points) on 16 vCPUs, summing to 3.0 min.", "BoltzTraP2, band interpolation and Boltzmann transport (47 atoms, 3 bands, 574 irreducible k-points): 6 s on 4 vCPUs (AMD EPYC).", "Together these used 48 vCPU-minutes."]}}